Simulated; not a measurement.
{"material": "amorphous Ge₂₆Sb₁₃As₅Se₅₆", "nominal_atomic_percent": {"As": 5.0, "Ge": 26.0, "Sb": 13.0, "Se": 56.0}, "how_its_cells_were_made": "A learned potential (a NEP) cooled 6 melts of about 100 atoms (starting temperature 1200 K) at 0.7 K/ps, under 0.3 GPa, and another, PET-MAD, annealed them. VASP, in r²SCAN+rVV10 without spin, then relaxed each glass's atoms and volume at 0 K. The melts were cooled under a load, which was chosen to bring six trial glasses near their measured densities. So fast a quench leaves more disorder than a real glass has, and the composition may really crystallise or unmix.", "cell": "Number 6 of 6. One cell's values scatter about the glass's.", "atoms_in_the_cell": {"As": 5, "Ge": 26, "Sb": 13, "Se": 56}, "structure": {"method": "A learned potential's quench, last relaxed in r²SCAN+rVV10 by our DFT code.", "cubic_cell_side_angstrom": 14.403, "positions_angstrom": {"As": [[13.79, 10.47, 0.22], [13.65, 4.37, 13.77], [0.46, 10.21, 12.39], [7.22, 1.51, 6.5], [4.71, 8.0, 3.65]], "Ge": [[2.37, 10.76, 6.96], [9.77, 2.17, 4.97], [5.53, 3.02, 13.81], [3.01, 8.19, 7.05], [11.11, 1.6, 1.95], [4.51, 13.54, 9.01], [1.56, 12.43, 12.57], [9.33, 3.8, 9.48], [1.43, 6.01, 4.21], [14.0, 8.74, 8.5], [3.94, 10.24, 13.78], [10.15, 6.02, 3.72], [0.71, 13.43, 5.26], [4.89, 0.71, 6.98], [12.58, 5.57, 9.19], [8.4, 0.55, 8.41], [11.54, 9.76, 10.88], [2.15, 2.56, 13.1], [1.83, 2.78, 5.27], [13.25, 7.66, 2.34], [10.98, 12.94, 0.35], [7.12, 1.18, 2.12], [13.84, 5.89, 5.81], [10.5, 8.99, 4.09], [8.21, 10.34, 12.25], [2.79, 12.99, 2.03]], "Sb": [[4.52, 6.79, 0.36], [4.14, 9.67, 10.06], [8.95, 7.37, 10.05], [12.25, 0.45, 7.46], [8.62, 11.18, 8.69], [13.91, 12.84, 8.89], [7.75, 13.05, 13.63], [7.16, 4.2, 6.92], [3.46, 1.97, 10.79], [4.64, 14.0, 4.53], [7.13, 10.79, 3.65], [1.55, 5.68, 10.63], [14.01, 1.7, 13.48]], "Se": [[12.28, 13.74, 2.07], [3.66, 6.54, 5.33], [3.99, 12.17, 12.38], [8.66, 4.22, 3.81], [10.48, 8.94, 8.62], [4.53, 7.47, 8.76], [4.69, 11.22, 7.87], [14.19, 3.91, 10.14], [6.02, 13.79, 1.02], [10.0, 13.52, 7.28], [7.52, 3.02, 0.68], [9.85, 11.88, 10.88], [1.29, 0.89, 3.92], [14.36, 3.58, 6.41], [5.94, 6.3, 2.47], [12.4, 5.49, 2.95], [6.33, 8.81, 5.22], [9.76, 4.41, 7.23], [2.32, 8.76, 12.76], [12.3, 11.71, 13.15], [5.67, 5.29, 13.02], [12.78, 8.26, 0.09], [1.45, 11.72, 3.84], [3.6, 2.34, 0.58], [12.8, 9.5, 3.77], [10.29, 7.28, 5.73], [5.78, 1.63, 11.91], [3.49, 2.68, 6.99], [1.05, 6.84, 7.72], [9.08, 0.4, 3.14], [13.98, 3.0, 1.28], [1.62, 4.96, 13.31], [6.99, 13.42, 9.66], [1.01, 13.45, 0.19], [12.04, 2.28, 4.14], [1.56, 10.23, 9.31], [9.79, 0.29, 13.66], [9.17, 11.4, 0.7], [1.23, 7.44, 2.31], [9.86, 1.58, 10.04], [3.73, 4.42, 10.05], [10.64, 5.2, 10.89], [2.4, 4.04, 3.35], [6.78, 12.76, 5.31], [0.73, 13.99, 10.95], [3.44, 10.59, 1.61], [9.51, 11.02, 4.68], [5.88, 8.86, 13.72], [9.46, 7.83, 2.28], [5.53, 1.94, 3.69], [7.06, 9.55, 10.11], [7.03, 4.26, 9.58], [9.87, 8.36, 12.31], [1.55, 13.76, 7.5], [13.34, 7.51, 10.6], [12.83, 12.98, 5.71]]}}, "density": {"method": "The volume that VASP's r²SCAN+rVV10 gave after the learned potential's quench.", "known_error": "It was about 4% under the measured density in 32 chalcogenide glasses and films.", "g_per_cm3": 4.59}, "thermal_conductivity": {"method": "Calculated by the harmonic theory of Allen and Feldman, in r²SCAN+rVV10 without spin, by our plane-wave PAW DFT code. That relaxed the cell's atoms again at its volume, to 0.003 eV/Å, and found its force constants by perturbation theory, at 300 eV and Γ. They were interpolated to 4×4×4 wavevectors, with the long-ranged forces of the Born charges. A mode's diffusivity sums its couplings to the others by the heat flux, and we gave that sum's delta function a Gaussian's standard deviation of 0.38 meV, which is four spacings of the lower half of the modes. The modes have Bose–Einstein statistics, and the structure is frozen at every temperature. Anharmonicity, the long free paths of sound waves, any electrons' heat and a film's interfaces are left out.", "known_error": "It usually reads low, and it failed its check on changes. For about 35 chalcogenide glasses and films at room temperature, it gave a median of about 0.75 of the measured value, and 0.6 to 1.15 for eight in ten. Most bulk selenides read about 0.7, as did Ge₂Sb₂Te₅, the best-measured film, while one laboratory's films and two Te-rich glasses mostly read high. It followed the changes among bulk Ge–Ga–Se glasses, but among like tellurides it did worse than assuming none. Other temperatures are unchecked, and many such glasses soften or crystallise below 600 K.", "at_300_k_w_per_m_k": 0.153, "along_x_y_and_z_at_300_k_w_per_m_k": [0.155, 0.162, 0.14], "by_temperature_w_per_m_k": {"100 K": 0.138, "150 K": 0.146, "200 K": 0.15, "250 K": 0.152, "300 K": 0.153, "400 K": 0.154, "500 K": 0.154, "600 K": 0.154}}, "dielectric_response": {"method": "Perturbation theory in r²SCAN+rVV10 by our DFT code, on one shifted k-point, with the ions' part from the harmonic modes at Γ. One soft mode can dominate that part in a cell.", "known_error": "These weren't checked against measurements, and defect levels in a quenched cell's gap can inflate them. In 99 chalcogenide cells the electronic constant was a median 6% above that of a method in VASP, and the static one 9%. In this cell, the program warned that the k-points may be too few for this response.", "electronic_dielectric_constant": 8.58, "static_dielectric_constant": 15.6, "mean_born_charges_e": {"As": 0.91, "Ge": 2.22, "Sb": 2.45, "Se": -1.68}}, "run_times": ["r²SCAN+rVV10 relaxation, perturbation theory with a field and Allen–Feldman sums in our DFT code (100 atoms): 1,113 s on 16 vCPUs (AMD EPYC)."]}